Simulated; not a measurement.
{"formula": "Zn3GeTe2F6", "space_group": "C2", "property": "electric field gradients and quadrupole couplings", "method": {"name": "r²SCAN", "program": "dft", "known_error": "In our tests on 74 crystals, 83 quadrupole couplings of various elements lay typically 10% from the measured ones, and within 25% four times in five, though small ones can be far off."}, "notes": ["The gradients are for atoms at rest. Vzz is the tensor's principal value of largest size. A coupling is the size of eQVzz/h, for the isotope's tabulated quadrupole moment Q (Stone, IAEA, INDC(NDS)-0833, 2021). A site's number counts its element's sites in the structure's order.", "Spin–orbit coupling is left out, which can move the gradients at and beside Te. In our tests it moved some heavy elements' by next to nothing, and Bi's in Bi₂Se₃ by over half.", "The remaining notes are on the crystal's structure and ground state.", "The gap of a halide in r²SCAN is typically 25 to 35% too narrow, by our tests.", "With spin–orbit coupling a gap in r²SCAN is usually too narrow, so it needn't be nearer the real one than the gap without."], "values": {"sites": {"Zn1": {"Vzz_1e21_V_per_m2": -6.22, "asymmetry": 0.56, "Vzz_axis": "at 83° to its shortest bond (to F)", "isotope": "67Zn", "quadrupole_coupling_size_MHz": 18.3, "highest_NQR_line_MHz": 5.22}, "Zn2": {"Vzz_1e21_V_per_m2": 5.31, "asymmetry": 0.57, "Vzz_axis": "towards a neighbouring F", "isotope": "67Zn", "quadrupole_coupling_size_MHz": 15.7, "highest_NQR_line_MHz": 4.45}, "Ge": {"Vzz_1e21_V_per_m2": -5.88, "asymmetry": 0.2, "isotope": "73Ge", "quadrupole_coupling_size_MHz": 27.9, "highest_NQR_line_MHz": 4.63}, "Te": {"Vzz_1e21_V_per_m2": 7.62, "asymmetry": 0.36}, "F1": {"Vzz_1e21_V_per_m2": 13.7, "asymmetry": 0.32}, "F2": {"Vzz_1e21_V_per_m2": 14.2, "asymmetry": 0.27}, "F3": {"Vzz_1e21_V_per_m2": 15.3, "asymmetry": 0.05}}}, "structure": {"cell": {"a": 12.852, "b": 7.032, "c": 4.533, "beta": 94.61}, "sites": [["Zn", "2a", 0, 0, 0], ["Zn", "4c", 0.2107, 0.3165, 0.7408], ["Ge", "2b", 0, 0.6191, 0.5], ["Te", "4c", 0.1774, 0.1258, 0.2256], ["F", "4c", 0.0609, 0.8078, 0.7347], ["F", "4c", 0.0611, 0.4366, 0.7352], ["F", "4c", 0.1108, 0.6253, 0.2918]], "relaxed_in": "r²SCAN", "starting_structure": "a calculated one from the Alexandria database"}, "ground_state": {"method": "r²SCAN", "program": "dft", "energy_above_hull_meV_per_atom": 44, "magnetic_order": "none"}, "run_times": {"this_property": ["r²SCAN single point with electric field gradients (12 atoms, 192 k-points): 31 s on 4 vCPUs (AMD EPYC)."]}}